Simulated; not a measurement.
{"formula": "Sr2Au3", "space_group": "Immm", "property": "optical response and colour of a metal", "method": {"name": "r²SCAN", "program": "dft", "known_error": "In our tests on 21 metals, its reflectance near 633 nm missed the measured one by 4 percentage points in the median, but by 19 to 28 in copper, TiN and AuAl₂, and in an earlier test by 38 in VN."}, "notes": ["The spectrum is that of independent particles, without local fields or spin–orbit coupling. The free electrons' damping isn't calculated, but taken as 0.1 eV. The transitions between bands are smeared by 0.1 eV, and their lifetimes, which would smooth peaks and dips, are left out.", "A reflectance is a flat surface's at normal incidence, and the colour is that of its mirror reflection in daylight. They and ε are means over polarisations. The film is free-standing and has that mean ε, and the sunlight is AM1.5G. The sphere is far smaller than the wavelength, and a value for a range is a mean over photon energy.", "r²SCAN puts the filled d bands of Au too high, so any transitions from them begin too low, in a true metal by some tenths of an eV.", "The lowest plasmon is taken as the first energy at which ε₁ rises through zero with an ε₂ under 2, or under 5 if that zero is sharp. The strongest peak of energy loss can lie far higher."], "values": {"unscreened_plasma_energy_of_free_electrons_eV": 4.73, "least_unscreened_plasma_energy_over_polarisations_eV": 4.09, "polarisation_of_plasmon_and_onset": "along b", "lowest_plasmon_eV": 7.79, "interband_onset_eV": null, "reflectance_percent": {"450 nm": 44, "550 nm": 52, "633 nm": 56, "650 nm": 57}, "permittivity_at_633_nm": {"ε1": -7.5, "ε2": 12}, "interband_ε2": {"0.5 eV": 37, "0.75 eV": 32, "1 eV": 22, "1.25 eV": 14, "1.5 eV": 14, "2 eV": 11, "3 eV": 5.4, "5 eV": 4.9}, "plasmonic_quality_−ε1/ε2_at_633_nm": 0.62, "colour_CIELAB": {"L*": 77, "a*": 0, "b*": 8, "C*": 8}, "sunlight_absorbed_by_an_opaque_piece_percent": 41, "daylight_through_a_10_nm_film_percent": 44, "width_of_hyperbolic_range_eV": 0.0, "absorption_of_a_small_sphere_in_water_um2_per_um3": {"400 to 700 nm": 30, "700 to 1350 nm": 9.3}, "mean_interband_ε2_from_800_to_2500_nm": 23}, "structure": {"cell": {"a": 4.393, "b": 6.801, "c": 8.749}, "sites": [["Sr", "4i", 0, 0, 0.2832], ["Au", "2b", 0, 0.5, 0.5], ["Au", "4g", 0, 0.2899, 0]], "relaxed_in": "r²SCAN", "starting_structure": "a calculated one from the Open Quantum Materials Database"}, "ground_state": {"method": "r²SCAN", "program": "dft", "energy_above_hull_meV_per_atom": 35, "magnetic_order": "none"}, "notes_on_the_results": {"notes": ["The free electrons' plasma energy is 4.73 eV (4.5 along a, 5.5 along b and 4.1 along c). The plasmon is given for light polarised along b, where the crystal conducts best. With the transitions between bands, the lowest plasmon lies at 7.79 eV, where that polarisation's ε₁ rises through zero and ε₂, with the free electrons' part, is 1.2. By axis, the lowest plasmons are: none under 8 eV (a zero at 5.65 eV is too damped) along a, 7.79 eV along b and none under 8 eV (a zero at 2.07 eV is too damped) along c.", "Up to 8 eV, the mean ε₂ of the transitions between bands has a local peak of 5.5 at 5.8 eV. For light polarised along b, the ε₂ of the transitions between bands is already over 1 at 0.3 eV, the lowest energy that is looked at, so no onset is given. A clear window, in which it stays under 1 just above the plasmon, is looked for only where the plasmon lies under 5 eV.", "At 633 nm, by axis, ε is −8.2 + 18i along a, −13 + 14i along b and −1.1 + 4.2i along c. Depending on the polarisation, it reflects 62% along a, 71% along b and 35% along c, a contrast of 36 points.", "The absorption of a small sphere of it in water has no strong, clear peak between 0.5 and 5 eV, but rises to 68 μm² per μm³ by 5 eV. The sphere's plasmon needs ε₁ near −3.5 and a small ε₂.", "From 2.08 eV to 6.29 eV, ε₁ is negative for one polarisation and positive for another, and that is the widest of several such stretches. But to count as hyperbolic it has to be larger in size than ε₂ in both, and no such range is 0.05 eV wide. Within that stretch it comes nearest at 3.34 eV, where ε is −1.5 + 5.1i along a, −2.6 + 4.7i along b and 2.2 + 3.9i along c.", "The remaining notes are on the crystal's structure and ground state.", "Another structure of this formula, one from Alexandria in space group Cmcm, lies 24 meV per atom below the crystal."]}, "run_times": {"this_property": ["r²SCAN single point with independent-particle optics (5 atoms, 540 k-points, 270-point k-mesh for the optics, 87 bands, k·p interpolation between the k-points): 64 s on 4 vCPUs (Intel Xeon)."]}}